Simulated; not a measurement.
{"step": "Ni(CH2CHCH2)(Cp)* + H* → Ni(CH2CHCH2)* + CpH*", "covered_by": "H*, 3 in the cell, or 2.6 a nm²", "abbreviations": {"CpH": "cyclopentadiene, C5H6", "Cp": "cyclopentadienyl, C5H5"}, "face": "NiSi(111)", "about": "Part of a network of reactions for the thermal atomic layer deposition of NiSi on itself. The slab was cut from the crystal at rev-vdW-DF2's lattice (a = 5.156, b = 3.364, c = 5.600 Å), and is 8.2 Å thick, with its lowest 57% of atoms held and Ni and Si outermost. In rev-vdW-DF2 it had the lowest surface energy, by only 1 to 3%, of 39 endings of 9 low-index faces that aren't polar, each in its smallest cell, at chemical potentials midway between those of the film's equilibria with its two neighbouring solids. In rev-vdW-DF2's tests of this slab with Cl, CO and an adatom, a finer k-mesh than the energies' moved an energy of adsorption by up to 0.01 eV (0.8%), a wider cell (where the site was the same) by 0.009 eV (0.7%), and more held layers by 0.03 eV (2.3%), where the percentages are of those energies' mean size.", "method": "Plane-wave PAW DFT in our DFT code. rev-vdW-DF2 made the structures and vibrations, from starts that learned potentials proposed, and r²SCAN+rVV10, optB88-vdW and RPBE are single points on those structures. optB88-vdW is close kin to rev-vdW-DF2, so their agreement shows little. RPBE has no dispersion, so it binds large fragments too weakly, to the slab and to each other. A star marks what is adsorbed. Energies are electronic, with no zero-point energy unless they say so. PET-MAD ran with D3 dispersion. The slab is Ni42Si48, with its lowest 51 atoms held, in a cell of 1.16 nm² by 27.5 Å, with a dipole correction. Its k-mesh is 2×2 shifted for structures and 3×3 shifted for energies, which are extrapolated from a Gaussian smearing of 0.2 eV. Each energy had a search for lower electronic states. rev-vdW-DF2's also tested for a magnet, and the other methods have spin only where it found one. In a bond or a structure the slab's atoms are marked (s) and the layer's (l), and z is from the slab's highest atom under the layer alone. Atoms count as bonded within 1.22 times the sum of their covalent radii plus 0.1 Å, and hollows of different stacking aren't told apart. Wavenumbers are with the slab held still, so by the reduced mass the stretch of a bond to one of its atoms is too low, by up to about half where that atom is much the lighter. The layer is held still too, so the stretch of a heavy atom's bond to one of its light atoms can be several times too low. The layer's copies are spectators, and whatever the equation names is added to them. Every structure has that same count, which stay whole on the slab but are arranged anew, and its energy is taken against the layer alone, as its own search arranged it, which needn't be the lowest way. What is added can squeeze the spectators into the rest of a small cell, which can cost more than on a wide face at this coverage. Only a metal atom that is added, bare or in a complex, may bond to spectators, and not if one of its ligands is their like. Any other bond to one counts as another species, and so as another step. Whether such a layer would form, or last at a process's temperature, isn't tested here. Each reactant and product is at its lowest found, in a cell of its own with the whole layer. But Ni(CH2CHCH2)(Cp)* was sought by landing the free molecule, so a lower form may lie behind a barrier. A path may pass through such a form, and the values still count from the given one.", "the_layer_alone_in_rev-vdW-DF2": {"copies_by_their_bonds": {"H to 1 Si": 3}}, "search": "The learned potential PET-MAD began 32 scans, and refined the lowest. DFT tried 1 of its lowest paths, and a lower one may exist. Moves between sites, of the spectators too, are taken to be faster than the step.", "known_errors": ["Against 15 barriers of small molecules on Ru, Rh, Ir and NiAl, derived from measurements (three are those of functionals that match molecular beams, one of them RPBE), the mean absolute error was 0.41 eV (46% of the mean size) in rev-vdW-DF2, 0.50 (55%) in r²SCAN+rVV10, 0.35 (39%) in optB88-vdW and 0.16 (18%) in RPBE. On average rev-vdW-DF2 put the 7 from the gas 0.56 eV (77%) too low, the 5 splittings on the surface 0.29 eV (31%) too low and the 3 recombinations 0.28 eV (22%) too high. In rev-vdW-DF2, 29 differences between them of over 0.2 eV (0.87 on average) were 58% off, and 86% had the right sign. So rev-vdW-DF2 missed our pass mark (0.2 eV and 25%, with differences under 50% off and 85% right in sign). RPBE met it. Trends between faces are barely tested. No measured case had a halogen, a precursor or a large ligand, or was on Mo or a silicide.", "In all 26 whole reactions that were checked against tabulated enthalpies (of metal halides, carbonyls and RuO₄), all four methods put the way from the gaseous precursor to the film too far uphill, by a mean 1.6 to 1.9 eV a molecule (47% to 57% of the mean size). Their spread doesn't show this error, and how it's shared among the steps is unknown.", "That check is of clean faces. Among spectators only two values were checked, water's binding among O on Ru and CO's barrier to burning among O on Rh (with 0.44 of a layer, against the measured 0.5), and the mean absolute error was 0.18 eV (20% of the mean size) in rev-vdW-DF2, 0.33 (37%) in r²SCAN+rVV10, 0.18 (21%) in optB88-vdW and 0.27 (30%) in RPBE. These are too few for a pass.", "A lower arrangement may exist. A fragment that is no step's reactant has seldom had such a start.", "Of 161 random states and tops on covered faces, a search twice as long from another seed found one lower by over 0.1 eV for 29 (18%), by 1.12 eV at most, and only a higher one for 25. It found one for 1 of the 2 that had none.", "In 14 random cases with no spin in the narrower cells, VASP's r²SCAN+rVV10 gave the saddles' heights over their two ends within 0.008 eV of this program's on average (1.0% of their mean size), and 0.04 eV at worst."], "outcome": "The top is a saddle that was converged on DFT's forces, with a negative curvature along its mode. DFT relaxations from its two sides gave the structures before and after it. Those could stop at 0.05 eV/Å, so either may be a shelf and no true minimum. It's the highest point of a path of several stages, not all of which DFT followed. The reactants are still whole on both sides of this saddle, so it only changes how they're bound. A further search went on from there towards the products, and its top lies 0.35 eV lower in rev-vdW-DF2.", "top_above_the_reactants_eV": {"covered": {"rev-vdW-DF2": 0.91, "r²SCAN+rVV10": 0.98, "optB88-vdW": 0.93, "RPBE": 0.92, "range": "0.07 eV, 7% of their mean size (0.07 eV without RPBE)"}}, "rates": {"about": "By transition-state theory, at kT/h over the highest in free energy of the top and the two sides, with no tunnelling, diffusion or count of equivalent paths. Where two fragments meet, a constant is per site, and is to be multiplied by both coverages. The adsorbate's atoms vibrate harmonically on a rigid slab, with imaginary modes and those under 50 cm⁻¹ raised to that, which understates the entropy of what is loosely bound. They leave out the layer's own vibrations and the entropy of its arrangements. The products apart have no energy here, so no rise to them is counted.", "°C": [200, 300, 400], "forward": {"rev-vdW-DF2_zero_point_change_to_the_top_eV": -0.07, "rev-vdW-DF2_prefactor_over_the_top_at_300_°C_per_s": "9.1e+12", "log10_rate_constant_per_s": {"rev-vdW-DF2": [4.0, 5.6, 6.7], "r²SCAN+rVV10": [3.2, 4.9, 6.2], "optB88-vdW": [3.8, 5.4, 6.6], "RPBE": [3.9, 5.5, 6.7], "range": [0.8, 0.7, 0.5], "range_without_RPBE": [0.8, 0.7, 0.5]}}}, "in_rev-vdW-DF2": {"apart": {"Ni(CH2CHCH2)(Cp)*": "Ni to 1 Si; C to 1 Si", "H*": "H to 1 Si"}, "along_the_path": {"before": {"eV_against_the_top_on_the_structures_mesh": -0.35, "parting_Ni1–C18_Å": 2.16, "forming_C18–H20_Å": 3.24, "bonded": "Ni to 1 Si; C to 1 Si; H to 1 Ni and 1 Si"}, "top": {"eV_against_the_top_on_the_structures_mesh": 0.0, "parting_Ni1–C18_Å": 2.06, "forming_C18–H20_Å": 3.07, "bonded": "Ni to 1 Si; C to 1 Si; H to 1 Ni and 1 Si"}, "after": {"eV_against_the_top_on_the_structures_mesh": -0.45, "parting_Ni1–C18_Å": 2.17, "forming_C18–H20_Å": 2.62, "bonded": "Ni to 1 Ni and 1 Si; C to 1 Si; H to 1 Ni"}}, "at_the_top": {"bonds_to_the_slab_Å": {"Ni1–Si(s)": [2.34], "C7–Si(s)": [1.9], "H20–Ni(s)": [1.63], "H20–Si(s)": [1.75]}, "own_bonds_Å": {"Ni1–C2": 2.06, "Ni1–C5": 2.13, "C2–C5": 1.38, "C5–C7": 1.5, "Ni1–C10": 2.31, "C10–C12": 1.41, "C12–C14": 1.41, "Ni1–C16": 2.24, "C14–C16": 1.43, "Ni1–C18": 2.06, "C10–C18": 1.44, "C16–C18": 1.42}, "bader_charge_e": -1.07, "bader_charges_e": {"Ni1": 0.3, "C2": -0.1, "C5": -0.09, "C7": -0.64, "C10": -0.1, "C12": -0.06, "C14": -0.05, "C16": -0.12, "C18": -0.16}, "work_function_eV": {"the_layer_alone": 4.91, "with_it": 4.18}, "wavenumbers_cm-1": "107i 36 61 73 99 109 122 147 155 169 231 294 312 346 410 490 554 575 609 653 717 727 735 761 774 804 811 825 870 901 926 953 980 1008 1033 1040 1046 1116 1117 1162 1236 1246 1267 1302 1328 1355 1384 1403 1425 1508 2896 2956 2992 3032 3114 3118 3124 3134 3138 3148", "to_the_nearest_spectators_Å": ["H19–H(l) 2.10", "H11–H(l) 2.21", "H8–H(l) 2.44"]}}, "notes": ["The clean face's top is no saddle.", "The two faces' tops are bound in unlike ways, so their difference includes a change of path."], "run_times": ["a search for a fragment's layers with the learned potential PET-MAD (117 atoms): 1,780 s on 16 vCPUs (AMD EPYC).", "anneals by molecular dynamics, and relaxations with a learned potential, and not DFT (93 atoms): 86 s on one shared H100.", "relaxations with a learned potential, and not DFT (93 atoms): 1 s on one shared H100.", "rev-vdW-DF2 relaxation of a slab in our DFT code, 5 runs (93 atoms): 55 to 74 s each on 16 vCPUs (AMD EPYC, Intel Xeon).", "rev-vdW-DF2 single point on a slab in our DFT code, with a search for lower electronic states, 4 runs (93 to 113 atoms): 51 to 746 s each on 16 vCPUs (AMD EPYC, Intel Xeon).", "a search for a fragment's poses with the learned potential PET-MAD (109 atoms): 1,691 s on 16 vCPUs (AMD EPYC).", "a search for a step's saddles with the learned potential PET-MAD, 3 runs (110 to 113 atoms): 2,864 to 5,824 s each on 16 vCPUs (AMD EPYC, Intel Xeon).", "a search for a fragment's poses among spectators with the learned potential PET-MAD (112 atoms): 1,094 s on 16 vCPUs (AMD EPYC).", "rev-vdW-DF2 search for a saddle and its ends in our DFT code, with the learned potential PET-MAD choosing the steps, 2 runs (113 atoms): 852 to 1,302 s each on 16 vCPUs (AMD EPYC, Intel Xeon).", "r²SCAN+rVV10 single point on a slab in our DFT code, with a search for lower electronic states, 2 runs (93 to 113 atoms): 192 to 260 s each on 16 vCPUs (AMD EPYC, Intel Xeon).", "optB88-vdW single point on a slab in our DFT code, with a search for lower electronic states, 2 runs (93 to 113 atoms): 49 to 74 s each on 16 vCPUs (AMD EPYC).", "RPBE single point on a slab in our DFT code, with a search for lower electronic states, 2 runs (93 to 113 atoms): 46 to 91 s each on 16 vCPUs (AMD EPYC, Intel Xeon).", "rev-vdW-DF2 force constants of an adsorbate by finite differences in our DFT code, 4 runs (113 atoms): 489 to 1,891 s each on 16 vCPUs (AMD EPYC, Intel Xeon)."]}